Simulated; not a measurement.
{"formula": "Ba3SrCa2S6", "space_group": "C2/m", "property": "relaxed structure and formation energy", "method": {"name": "r²SCAN+rVV10", "program": "dft", "known_error": "On compounds with a large volume per atom in our tests, it missed measured formation enthalpies by 0.06 eV per atom and volumes by 1.7% on average. Its competing phases and elements may have used any of our builds. Put on one zero, their energies agreed within 0.13 meV per atom in nine of ten, but about one magnetic run in fifty ended in another state."}, "notes": ["A learned potential took the relaxation's first steps, and DFT finished it. No distortion of lower symmetry was looked for, except any that an order of spins or orbitals brings, so the crystal may be unstable against one.", "The hull is built from a list of measured and predicted phases of these elements, in the same method. Most of those were relaxed by a learned potential and then loosely by DFT, which in a few left the potential's cell as it was.", "A label such as Ba1 counts that element's sites, in the structure's order.", "The formation energy is relative to bcc Ba, fcc Sr (ferromagnetic in r²SCAN+rVV10, unlike the real metal; the moments lower that metal by about 8 meV per Sr atom), fcc Ca and orthorhombic S₈.", "Our list of phases has no other structure of this formula, so none was compared.", "The gap in r²SCAN+rVV10 is typically 20 to 30% too narrow, by our tests."], "structure": {"cell": {"a": 7.446, "b": 12.893, "c": 7.492, "beta": 109.36}, "sites": [["Ba", "2a", 0, 0, 0], ["Ba", "4g", 0, 0.3343, 0], ["Sr", "2d", 0, 0.5, 0.5], ["Ca", "4h", 0, 0.167, 0.5], ["S", "4i", 0.2341, 0, 0.726], ["S", "8j", 0.2463, 0.3293, 0.727]], "relaxed_in": "r²SCAN+rVV10", "before_relaxation": {"source": "a calculated one from the Alexandria database", "space_group": "C2/m", "cell": {"a": 7.524, "b": 13.029, "c": 7.549, "beta": 109.42}, "sites": [["Ba", "2a", 0, 0, 0], ["Ba", "4g", 0, 0.334, 0], ["Sr", "2d", 0, 0.5, 0.5], ["Ca", "4h", 0, 0.1668, 0.5], ["S", "4i", 0.2346, 0, 0.7263], ["S", "8j", 0.2461, 0.3296, 0.727]]}}, "values": {"formation_energy_eV_per_atom": -2.425, "energy_above_hull_meV_per_atom": 43, "cohesive_energy_eV_per_atom": 5.05, "band_gap_eV": 2.47, "gap_is_direct": false, "least_direct_gap_eV": 2.84, "density_g_per_cm3": 3.78, "volume_Å3_per_atom": 28.27, "magnetic_order": "none", "dimensions_of_bonding": 3, "is_polar": false, "nearest_neighbours_Å": {"Ca–S": 2.93, "Sr–S": 3.0, "Ba–S": 3.1}, "neighbours": {"Ba1": "6 S (2 at 3.10 and 4 at 3.17 Å) [BaS₆ octahedron, angles 85 to 95°]", "Ba2": "6 S (2 at 3.10, 2 at 3.16 and 2 at 3.17 Å) [BaS₆ octahedron, angles 85 to 95°]", "Sr": "6 S at 3.00 Å [SrS₆ octahedron, angles 86 to 94°]", "Ca": "6 S at 2.93 Å [CaS₆ octahedron, angles 85 to 93°]", "S1": "2 Ca at 2.93 Å, 1 Sr at 3.00 Å and 3 Ba (1 at 3.10 and 2 at 3.16 Å)", "S2": "2 Ca at 2.93 Å, 1 Sr at 3.00 Å and 3 Ba (1 at 3.10 and 2 at 3.17 Å)"}, "lowest_mixture_of_other_formulas": [{"formula": "BaS", "space_group": "Fm-3m", "share_of_atoms": 0.5, "formation_energy_eV_per_atom": -2.448, "structure_is_from": "the Materials Project"}, {"formula": "CaS", "space_group": "Fm-3m", "share_of_atoms": 0.333, "formation_energy_eV_per_atom": -2.485, "structure_is_from": "the Materials Project"}, {"formula": "SrS", "space_group": "Fm-3m", "share_of_atoms": 0.167, "formation_energy_eV_per_atom": -2.489, "structure_is_from": "the Materials Project"}], "energy_above_that_mixture_meV_per_atom": 43}, "notes_on_the_results": {"notes": ["Through its 6 S, each Ba shares edges with 6 Ba, 2 Sr and 4 Ca, and corners with 2 Sr and 4 Ca. Through its 6 S, Sr shares edges with 6 Ba and 6 Ca, and corners with 6 Ba. Through its 6 S, Ca shares edges with 6 Ba, 3 Sr and 3 Ca, and corners with 6 Ba.", "No moments survive from a start with parallel spins.", "The band gap is indirect, from Γ to the zone-boundary point k = (0.5, 0.5, −0.5). The least direct gap lies at the zone-boundary point k = (0, 1, 0). Here k is in the reciprocal axes of the conventional cell."]}, "run_times": {"relaxation_and_ground_state": ["The learned potential PET-MAD, first guess at the structure, which DFT may not use (12 atoms): 12 s on 4 vCPUs (AMD EPYC).", "r²SCAN+rVV10 single point (12 atoms, 3×3×3 k-mesh, spin-polarised): 12 s on 4 vCPUs (AMD EPYC).", "r²SCAN+rVV10 single point (12 atoms, 5×5×5 k-mesh): 8 s on 16 vCPUs (AMD EPYC).", "r²SCAN+rVV10 relaxation (12 atoms, 3×3×3 k-mesh, 4 steps): 7 s on 16 vCPUs (AMD EPYC).", "r²SCAN+rVV10 single point with band energies (12 atoms, 3×3×3 k-mesh, bands at 77 k-points): 9 s on 16 vCPUs (AMD EPYC).", "r²SCAN+rVV10 single point with band energies (12 atoms, 3×3×3 k-mesh, bands at 18 k-points): 14 s on 4 vCPUs (AMD EPYC).", "Together these used 8.9 vCPU-minutes."]}}